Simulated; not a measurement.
{"formula": "TiTa3Ru4", "space_group": "Pmmm", "property": "Bader charges", "method": {"name": "r²SCAN, with Bader's analysis of the density", "program": "our DFT code", "known_error": "In our tests on over 100 crystals, our DFT code's and VASP's mean charges of an element differed by 0.01 e in the median, and by about 0.3 e at most, in perchlorates, where our DFT code's match a calculation with all the electrons."}, "notes": ["A Bader charge is not an oxidation state: in a salt it's usually smaller, and in an alloy it also counts how the atoms share the space.", "Our own script averages the atoms' charges, and gives any maximum of the density on a bond between two like atoms of a non-metal or metalloid to those atoms.", "Electrons between the atoms, as in an electride, count as an atom's unless the density has a maximum there.", "The values leave out spin–orbit coupling.", "The remaining notes are on the crystal's structure and ground state.", "The magnetic orders were compared without spin–orbit coupling, which is strong on Ru, and can change which is lowest."], "caution": "The crystal's structure or ground state is in some doubt; see the notes after the results.", "structure": {"cell": {"a": 3.091, "b": 4.458, "c": 8.952}, "sites": [["Ti", "1a", 0, 0, 0], ["Ta", "1c", 0, 0, 0.5], ["Ta", "2r", 0, 0.5, 0.25], ["Ru", "1f", 0.5, 0.5, 0], ["Ru", "1h", 0.5, 0.5, 0.5], ["Ru", "2s", 0.5, 0, 0.2398]], "relaxed_in": "r²SCAN", "starting_structure": "a calculated one from the Alexandria database"}, "values": {"mean_charges_e": {"Ti": 1.47, "Ta": 1.18, "Ru": -1.25}, "mean_basin_volumes_Å3": {"Ti": 9.2, "Ta": 13.5, "Ru": 18.4}}, "ground_state": {"method": "r²SCAN", "program": "our DFT code", "energy_above_hull_meV_per_atom": 69, "magnetic_order": "ferromagnetic"}, "notes_on_the_results": {"notes": ["The remaining notes are on the crystal's structure and ground state.", "DFT often gives a metal weak moments that the real one lacks, so this one's may not be real."]}, "run_times": {"this_property": ["Our DFT code, r²SCAN single point with Bader charges (8 atoms, 704 k-points, spin-polarised): 59 s on 16 vCPUs (AMD EPYC)."]}}